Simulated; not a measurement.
{"material": "ZrO2 with Sn on 6.25% of the cation sites, as a (111) film at +2% biaxial strain", "series": ["ZrO2 with 2 X on cation sites, in a cell of 32 formula units, as a (111) film at +2% strain: the element X changes", "Fluorite oxides with 2 Sn on cation sites, in a cell of 32 formula units, as a (111) film at +2% strain: the host changes", "ZrO2 with 2 Sn on cation sites, in a cell of 32 formula units, as a (111) film: the strain changes"], "method": "Plane-wave PAW DFT in our DFT code, with static nuclei, in a neutral periodic cell of 32 formula units, Zr30Sn2O64. Structures were searched with the learned potential PET-MAD, which also proposed the steps, and relaxed on r²SCAN+rVV10's forces at the k-point (¼, ¼, ¼). Values in r²SCAN, PBEsol and LDA are each relaxed again in that functional, on its own lattice, and HSE06's are single points on the r²SCAN+rVV10 structures. Energies, gaps and charges are taken on four k-points that include Γ, after a search for lower electronic states, which also tries spin in the main method, and in the others if the gap is narrow. A gap is between the last filled and the first empty level there, a defect's included. The smooth cutoff is centred at 570 eV, or 510 eV in HSE06. The film is a bulk cell with no surfaces, whose plane is held at this strain from the same composition's stress-free polar phase (positive is tensile). It can stretch and shear out of that plane. The polar phase's long axis is a, its polar and spacer layers alternate along b, and its polar axis is c. Space groups are those of the pure oxides. The starting state was tested for a plateau by relaxing its atoms further, towards 0.001 eV/Å, and then its cell if they moved, and any fall of over 0.5 meV per formula unit was kept. The reversed states and any minimum on a route weren't tested so. The cations are in one fixed quasi-random arrangement. Coordinations are Hoppe's effective ones, with their weighted bond lengths. The dopants' and vacancies' sites aren't searched again in the reversed state, so it can differ in energy. Uniform reversal is a climbing elastic band on which the rows of anions along c are held in step, as is the ions' net shift along a and b. The atoms are otherwise free. A barrier is its top over the starting state. That top wasn't tested for a second unstable direction, so a lower way may lie beside it. The polarisation is half the charge that a reversal moves along c, by Berry phases. Those phases, and the images' and the reversed state's energies, are at (¼, ¼, ¼). The steepest slope is the field along c at which the band's own path would run downhill throughout. Nothing is relaxed in a field, so it only estimates the intrinsic coercive field. Real films switch by nuclei and moving walls, at lower fields. The free path holds no atoms, and its barrier depends on the cell's size. It was searched with PET-MAD, on which its way between the saddles rests. The other methods have only the saddle that is highest in the main one.", "known_errors": ["The checks against measurements give mean differences, for r²SCAN+rVV10 unless another method is named. Our marks were set beforehand. A value's is in brackets, and changes between compositions or stresses have to be within 50% of their size, with 80% going the right way.", "The polarisation by the tetragonal route, against spontaneous ones inferred from Y-doped HfO2 films: 12% off on 3 values (mark 20%). This met our marks.", "That polarisation, against √3 times the remanent one of (111) HfO2 films with Ce, Y or Zr: 2.1 times as large on 5 values (mark 20%); the changes are 46% off; 2 of 2 go the right way. This missed our marks. A remanent value counts only the part of a film that is polar and switches.", "The steepest slope of a uniform reversal's energy against its polarisation, on the route where it's least, against the coercive fields along c of (111) HfO2 films with Ce, Y or Zr: 7.7 times as large on 5 values (mark 50%). This missed our marks. Films switch by nuclei and moving walls.", "Barriers have no measured values. Other dopants weren't checked, nor the effects of vacancies or strain.", "VASP's r²SCAN+rVV10 differs by 4% on 22 barriers (of 74 meV per formula unit on average).", "In undoped crystals, on 24 barriers (of 106 meV per formula unit on average), the differences from the RPA are 5% for r²SCAN+rVV10, 7% for r²SCAN, 5% for PBEsol, 9% for LDA and 12% for HSE06.", "The free path is searched twice, the second time harder, and the lower sound one is kept. ", "Our DFT code warns that the Berry phases' mesh is coarse, but 2×2×4 k-points changed 15 polarisations by 0.3% at most.", "Another quasi-random arrangement of the dopants changed 48 uniform barriers by 11% on average, and 37 meV per formula unit at most."], "doubts": ["Some of these results are doubtful; see the notes after them."], "starting_state": {"r²SCAN+rVV10": {"a_b_c_A": [5.338, 5.092, 5.113], "angles_deg": [91.6, 91.3, 91.2], "volume_per_cation_site_A3": 34.71, "by_element": {"Sn": {"coordination": 5.9, "bond_A": 2.09, "bader_charge_e": 2.58}, "Zr": {"coordination": 6.5, "bond_A": 2.149, "bader_charge_e": 2.69}, "O": {"coordination": 3.3, "bond_A": 2.146, "bader_charge_e": -1.34}}, "mean_anion_shifts_from_fluorite_A": {"tetragonal_along_a": 0.38, "polar_along_c": 0.242, "antipolar_along_c": 0.258}, "mean_stress_in_the_plane_GPa": 5.3}, "gap_eV": {"r²SCAN+rVV10": 4.26, "HSE06": 5.36}}, "uniform_reversal": {"by the tetragonal structure": {"motion": "The threefold oxygens go back through their fluorite sites, and the same layers end polar.", "barrier_meV_per_formula_unit": {"r²SCAN+rVV10": 32.0, "r²SCAN": 31.4, "PBEsol": 30.5, "LDA": 29.3, "HSE06": 33.4}, "polarisation_uC_per_cm2": {"r²SCAN+rVV10": 44.1, "r²SCAN": 40.7, "PBEsol": 45.3, "LDA": 48.6}, "steepest_slope_as_a_field_there_and_back_MV_per_cm": {"r²SCAN+rVV10": [7.1, 7.6], "r²SCAN": [7.0, 6.5], "PBEsol": [7.0, 7.3], "LDA": [7.4, 7.6]}, "reversed_state's_energy_meV_per_formula_unit": {"r²SCAN+rVV10": 6.7, "r²SCAN": 8.0, "PBEsol": 5.9, "LDA": 5.3}, "r²SCAN+rVV10": {"band": "It began as a straight one by the undistorted tetragonal structure, since a band by way of the relaxed tetragonal minimum was higher.", "polarisation_normal_to_the_film_uC_per_cm2": 25.2, "anions'_mean_travel_against_the_cations_A": 0.493, "effective_charge_of_an_anion_over_that_travel_e": -1.94, "images": {"charge_switched_uC_per_cm2": [0.0, 6.4, 13.1, 20.4, 29.1, 38.9, 45.4, 52.9, 61.8, 68.6, 75.5, 81.8, 88.2], "energy_meV_per_formula_unit": [0.0, 4.8, 14.8, 22.7, 23.7, 19.7, 22.1, 28.3, 32.2, 30.0, 21.4, 11.4, 6.7], "largest_force_left_eV_per_A": 0.03}}, "top": {"r²SCAN+rVV10": {"a_b_c_A": [5.282, 5.12, 5.112], "angles_deg": [91.3, 91.9, 91.5], "volume_per_cation_site_A3": 34.52, "by_element": {"Sn": {"coordination": 5.6, "bond_A": 2.082, "bader_charge_e": 2.58}, "Zr": {"coordination": 6.1, "bond_A": 2.137, "bader_charge_e": 2.69}, "O": {"coordination": 3.1, "bond_A": 2.134, "bader_charge_e": -1.34}}, "mean_anion_shifts_from_fluorite_A": {"tetragonal_along_a": 0.329, "polar_along_c": -0.098, "antipolar_along_c": -0.089}, "mean_stress_in_the_plane_GPa": 3.7}, "gap_eV": {"r²SCAN+rVV10": 4.33, "HSE06": 5.42}}}, "with the layers changing roles": {"motion": "The spacer layers turn polar as the polar ones turn into spacers. Halfway is the Pbcn structure, or the tetragonal one where the antipolar shift vanishes.", "barrier_meV_per_formula_unit": {"r²SCAN+rVV10": 57.4, "r²SCAN": 34.8, "PBEsol": 58.8, "HSE06": 21.7}, "HSE06_along_the_band": {"about": "The r²SCAN+rVV10 top is image 6, where the start is 0. HSE06 was run on each inner image whose r²SCAN+rVV10 energy over the start is positive and exceeds 80% of HSE06's at that top, and its highest counts as its top. Its own path wasn't relaxed.", "energy_by_image_meV_per_formula_unit": {"2": 11.5, "3": 19.9, "4": 21.6, "5": 19.4, "6": 18.1, "7": 19.4, "8": 21.7, "9": 19.9, "10": 11.4}}, "another_way": "In r²SCAN+rVV10 this band keeps an antipolar shift halfway, as the Pbcn structure does. A second band to the same state, begun by the tetragonal structure, has a barrier of 23.0 meV per formula unit. So this route's other values aren't for the lowest way to that state. It's also under the other routes' barriers to reversal.", "polarisation_uC_per_cm2": {"r²SCAN+rVV10": 43.1, "r²SCAN": 39.6, "PBEsol": 44.5, "LDA": 48.0}, "steepest_slope_as_a_field_there_and_back_MV_per_cm": {"r²SCAN+rVV10": [11.1, 11.0], "r²SCAN": [8.8, 8.7], "PBEsol": [11.3, 11.3]}, "reversed_state's_energy_meV_per_formula_unit": {"r²SCAN+rVV10": 0.0, "r²SCAN": 0.0, "PBEsol": 0.0, "LDA": 0.0}, "no_field": "In LDA the band takes another way, or is too irregular for one.", "antipolar_shift_near_halfway_A": {"r²SCAN+rVV10": 0.28, "r²SCAN": 0.33, "PBEsol": 0.29, "LDA": 0.03}, "r²SCAN+rVV10": {"polarisation_normal_to_the_film_uC_per_cm2": 24.6, "anions'_mean_travel_against_the_cations_A": 0.484, "effective_charge_of_an_anion_over_that_travel_e": -1.93, "images": {"charge_switched_uC_per_cm2": [0.0, 7.5, 15.7, 23.5, 30.5, 36.7, 43.1, 49.5, 55.7, 62.8, 70.6, 78.8, 86.3], "energy_meV_per_formula_unit": [0.0, 7.4, 25.5, 42.8, 52.8, 56.7, 57.5, 56.7, 52.8, 42.7, 25.3, 7.3, 0.0], "largest_force_left_eV_per_A": 0.03}}, "top": {"r²SCAN+rVV10": {"a_b_c_A": [5.524, 5.047, 5.186], "angles_deg": [91.2, 88.4, 89.5], "volume_per_cation_site_A3": 36.13, "by_element": {"Sn": {"coordination": 5.9, "bond_A": 2.068, "bader_charge_e": 2.6}, "Zr": {"coordination": 5.7, "bond_A": 2.103, "bader_charge_e": 2.7}, "O": {"coordination": 2.9, "bond_A": 2.101, "bader_charge_e": -1.35}}, "mean_anion_shifts_from_fluorite_A": {"tetragonal_along_a": 0.474, "polar_along_c": 0.0, "antipolar_along_c": 0.285}, "mean_stress_in_the_plane_GPa": 2.3}, "gap_eV": {"r²SCAN+rVV10": 4.69, "HSE06": 5.8}}}, "across the cation planes": {"motion": "The threefold oxygens go on through a plane of cations, by the Pbcm structure. That moves charge the opposite way to the other two routes.", "barrier_meV_per_formula_unit": {"r²SCAN+rVV10": 156.9, "r²SCAN": 172.7, "PBEsol": 158.6, "LDA": 156.8, "HSE06": 193.4}, "polarisation_uC_per_cm2": {"r²SCAN+rVV10": 74.2, "r²SCAN": 76.9, "PBEsol": 73.4, "LDA": 72.0}, "steepest_slope_as_a_field_there_and_back_MV_per_cm": {"r²SCAN+rVV10": [13.8, 14.4], "r²SCAN": [14.5, 15.1], "PBEsol": [14.4, 14.9], "LDA": [14.8, 15.9]}, "reversed_state's_energy_meV_per_formula_unit": {"r²SCAN+rVV10": 5.8, "r²SCAN": 6.7, "PBEsol": 5.3, "LDA": 4.7}, "r²SCAN+rVV10": {"polarisation_normal_to_the_film_uC_per_cm2": 42.3, "anions'_mean_travel_against_the_cations_A": 0.788, "effective_charge_of_an_anion_over_that_travel_e": -2.04, "images": {"charge_switched_uC_per_cm2": [0.0, 9.4, 21.9, 37.8, 56.0, 75.6, 93.5, 110.9, 126.6, 138.8, 148.3], "energy_meV_per_formula_unit": [0.0, 9.2, 40.2, 87.4, 135.3, 156.5, 139.0, 94.6, 45.7, 15.0, 5.8], "largest_force_left_eV_per_A": 0.04}}, "top": {"r²SCAN+rVV10": {"a_b_c_A": [5.351, 5.043, 5.059], "angles_deg": [92.8, 91.7, 91.6], "volume_per_cation_site_A3": 34.06, "by_element": {"Sn": {"coordination": 5.8, "bond_A": 2.097, "bader_charge_e": 2.56}, "Zr": {"coordination": 6.0, "bond_A": 2.139, "bader_charge_e": 2.68}, "O": {"coordination": 3.0, "bond_A": 2.123, "bader_charge_e": -1.33}}, "mean_anion_shifts_from_fluorite_A": {"tetragonal_along_a": 0.358, "polar_along_c": 0.636, "antipolar_along_c": 0.635}, "mean_stress_in_the_plane_GPa": 8.1}, "gap_eV": {"r²SCAN+rVV10": 4.17, "HSE06": 5.15}}}}, "easiest_uniform_route": {"r²SCAN+rVV10": "with the layers changing roles", "note": "r²SCAN+rVV10 counts the second band with the layers changing roles. The other methods have only the first bands."}, "lowest_free_path_found": {"search": "PET-MAD relaxed 14 paths, towards 3 reversed states. The one that was kept, by its r²SCAN+rVV10 top, began as the route with the layers changing roles, taken as a moving front. It has 1 high summit in PET-MAD, of which r²SCAN+rVV10 refined 1. No path began from the second, lower band with the layers changing roles, which might have led to a lower one.", "barrier_meV_per_formula_unit": {"r²SCAN+rVV10": 18.9, "r²SCAN": 16.6, "PBEsol": 19.1, "LDA": 18.9, "HSE06": 16.8}, "r²SCAN+rVV10": {"barrier_eV_per_cell": 0.6, "barrier_over_the_lowest_uniform_one": 0.82, "rows_of_oxygen_at_the_top": {"under a fifth of the way": 8, "on their way": 7, "over four fifths of the way": 1}}, "top": {"r²SCAN+rVV10": {"a_b_c_A": [5.3, 5.105, 5.106], "angles_deg": [91.5, 91.8, 91.5], "volume_per_cation_site_A3": 34.5, "by_element": {"Sn": {"coordination": 5.8, "bond_A": 2.066, "bader_charge_e": 2.59}, "Zr": {"coordination": 6.2, "bond_A": 2.134, "bader_charge_e": 2.69}, "O": {"coordination": 3.1, "bond_A": 2.13, "bader_charge_e": -1.34}}, "mean_anion_shifts_from_fluorite_A": {"tetragonal_along_a": 0.341, "polar_along_c": 0.112, "antipolar_along_c": 0.125}, "mean_stress_in_the_plane_GPa": 2.3}, "gap_eV": {"r²SCAN+rVV10": 4.54, "HSE06": 5.64}}}, "changes": {"from": "ZrO2 with Sn on 6.25% of the cation sites, as a (111) film at 0% biaxial strain", "the barrier to uniform reversal by the tetragonal structure, in meV per formula unit": {"r²SCAN+rVV10": -7.4, "r²SCAN": -6.9, "PBEsol": -7.1, "LDA": -7.2, "HSE06": -4.2, "methods_agree_on_the_sign": "yes"}, "the barrier to uniform reversal with the layers changing roles, in meV per formula unit": "Not compared, as the two cases' bands pass by different structures halfway.", "the barrier to uniform reversal across the cation planes, in meV per formula unit": {"r²SCAN+rVV10": 23.4, "r²SCAN": 25.5, "PBEsol": 20.3, "LDA": 20.8, "HSE06": 26.2, "methods_agree_on_the_sign": "yes"}, "the barrier on the lowest free path found, in meV per formula unit": {"r²SCAN+rVV10": -16.7, "r²SCAN": -16.8, "PBEsol": -16.2, "LDA": -15.5, "HSE06": -15.2, "methods_agree_on_the_sign": "yes"}, "the polarisation that reverses by the tetragonal structure, in μC/cm²": {"r²SCAN+rVV10": -7.6, "r²SCAN": -8.1, "PBEsol": -7.2, "LDA": -6.4, "methods_agree_on_the_sign": "yes"}, "the polarisation that reverses across the cation planes, in μC/cm²": {"r²SCAN+rVV10": 5.6, "r²SCAN": 6.0, "PBEsol": 5.1, "LDA": 4.4, "methods_agree_on_the_sign": "yes"}}, "r²SCAN+rVV10_structure_at_the_top_by_the_tetragonal_structure": {"cell_A": [[10.562, -0.079, -0.148], [-0.2, 10.237, -0.148], [-0.2, -0.079, 10.221]], "fractional_positions": {"Sn": "0.9968 0.0003 0.0302; 0.2654 0.4951 0.2684", "Zr": "0.9957 0.0067 0.5261; 0.0025 0.2534 0.2732; 0.0063 0.2481 0.7767; 0.9949 0.5003 0.0286; 0.9940 0.5067 0.5267; 0.0030 0.7532 0.2758; 0.0102 0.7488 0.7779; 0.2584 0.9944 0.2682; 0.2528 0.9955 0.7687; 0.2417 0.2375 0.0237; 0.2419 0.2451 0.5199; 0.2521 0.4945 0.7692; 0.2460 0.7361 0.0234; 0.2408 0.7441 0.5220; 0.4943 0.0063 0.0240; 0.4917 0.0078 0.5263; 0.5081 0.2518 0.2717; 0.5076 0.2520 0.7721; 0.4967 0.5052 0.0210; 0.4929 0.5078 0.5263; 0.5083 0.7541 0.2707; 0.5086 0.7521 0.7721; 0.7546 0.9979 0.2666; 0.7554 0.0001 0.7660; 0.7432 0.2430 0.0186; 0.7424 0.2445 0.5196; 0.7541 0.4991 0.2676; 0.7565 0.4997 0.7675; 0.7459 0.7438 0.0195; 0.7423 0.7450 0.5213", "O": "0.1482 0.1107 0.1472; 0.0941 0.1292 0.3999; 0.1479 0.1217 0.6477; 0.0955 0.1098 0.8984; 0.0856 0.3515 0.1224; 0.1611 0.3728 0.3780; 0.0902 0.3681 0.6346; 0.1654 0.3547 0.8791; 0.1517 0.6075 0.1519; 0.0893 0.6327 0.4058; 0.1481 0.6212 0.6497; 0.0993 0.6134 0.8994; 0.0946 0.8580 0.1277; 0.1613 0.8703 0.3833; 0.0910 0.8688 0.6357; 0.1712 0.8527 0.8777; 0.3969 0.1287 0.1461; 0.3461 0.1293 0.3965; 0.3954 0.1350 0.6450; 0.3471 0.1272 0.8970; 0.3412 0.3820 0.1295; 0.4127 0.3855 0.3786; 0.3398 0.3894 0.6265; 0.4125 0.3856 0.8768; 0.4005 0.6290 0.1429; 0.3438 0.6298 0.3936; 0.3967 0.6363 0.6418; 0.3502 0.6277 0.8939; 0.3460 0.8798 0.1307; 0.4133 0.8855 0.3791; 0.3405 0.8891 0.6269; 0.4164 0.8871 0.8768; 0.6481 0.1218 0.1460; 0.5953 0.1190 0.3953; 0.6467 0.1214 0.6458; 0.5968 0.1200 0.8955; 0.5906 0.3667 0.1286; 0.6634 0.3621 0.3768; 0.5898 0.3670 0.6291; 0.6638 0.3648 0.8787; 0.6499 0.6213 0.1451; 0.5937 0.6200 0.3953; 0.6473 0.6208 0.6462; 0.5996 0.6201 0.8948; 0.5951 0.8691 0.1298; 0.6645 0.8618 0.3775; 0.5911 0.8681 0.6300; 0.6680 0.8625 0.8774; 0.8972 0.1247 0.1439; 0.8458 0.1328 0.3934; 0.8968 0.1322 0.6442; 0.8467 0.1359 0.8905; 0.8416 0.3812 0.1310; 0.9113 0.3897 0.3782; 0.8394 0.3877 0.6264; 0.9131 0.3885 0.8763; 0.8992 0.6264 0.1481; 0.8441 0.6320 0.3959; 0.8972 0.6325 0.6475; 0.8514 0.6315 0.8964; 0.8462 0.8800 0.1323; 0.9117 0.8904 0.3783; 0.8416 0.8873 0.6279; 0.9169 0.8893 0.8814"}}, "notes_on_the_results": {"doubts": ["In LDA the band with the layers changing roles settled on another way than in r²SCAN+rVV10, so its top (23.0 meV per formula unit) isn't counted as this route's barrier.", "The free path's top lies at 1.54 eV a cell in PET-MAD and 0.61 in r²SCAN+rVV10, where an atom has moved 0.53 Å from the path. So the search is a poor guide here, and it wasn't tested that this saddle still joins the two states."]}, "run_times": ["tighter r²SCAN+rVV10 relaxations of the phases in our DFT code, 6 runs (96 atoms): 54 to 88 s each on 8 vCPUs (AMD EPYC, AMD EPYC 9755).", "one route's r²SCAN+rVV10 relaxations and elastic bands in our DFT code, with starts and steps from PET-MAD, 5 runs (96 atoms): 668 to 1,790 s each on 8 vCPUs (AMD EPYC 9755).", "a search for paths with PET-MAD, and its r²SCAN+rVV10 saddles in our DFT code, 2 runs (96 atoms): 641 to 1,577 s each on 16 vCPUs (Intel Xeon 6975P-C).", "r²SCAN+rVV10 single points in our DFT code, with a search for lower electronic states and Bader charges (96 atoms): 1,705 s on 8 vCPUs (AMD EPYC 9755).", "the phases, bands and saddle relaxed again in r²SCAN, in our DFT code, with steps from PET-MAD (96 atoms): 1,778 s on 8 vCPUs (AMD EPYC 9755).", "tighter r²SCAN relaxations of the phases in our DFT code (96 atoms): 335 s on 8 vCPUs (AMD EPYC 9755).", "r²SCAN single points in our DFT code, with a search for lower electronic states (96 atoms): 864 s on 8 vCPUs (AMD EPYC 9755).", "the phases, bands and saddle relaxed again in PBEsol, in our DFT code, with steps from PET-MAD (96 atoms): 1,016 s on 8 vCPUs (AMD EPYC 9755).", "tighter PBEsol relaxations of the phases in our DFT code (96 atoms): 196 s on 8 vCPUs (AMD EPYC 9755).", "PBEsol single points in our DFT code, with a search for lower electronic states (96 atoms): 223 s on 8 vCPUs (AMD EPYC 9755).", "the phases, bands and saddle relaxed again in LDA, in our DFT code, with steps from PET-MAD (96 atoms): 1,882 s on 8 vCPUs (AMD EPYC 9755).", "tighter LDA relaxations of the phases in our DFT code (96 atoms): 207 s on 8 vCPUs (AMD EPYC 9755).", "LDA single points in our DFT code, with a search for lower electronic states (96 atoms): 143 s on 8 vCPUs (AMD EPYC 9755).", "HSE06 single points in our DFT code, with a search for lower electronic states, 2 runs (96 atoms): 61 to 63 s each on one H100.", "r²SCAN+rVV10 single points in our DFT code, with a search for lower electronic states and Berry phases (96 atoms): 2,540 s on 8 vCPUs (AMD EPYC 9755).", "r²SCAN single points in our DFT code, with a search for lower electronic states and Berry phases (96 atoms): 1,695 s on 8 vCPUs (AMD EPYC 9755).", "PBEsol single points in our DFT code, with a search for lower electronic states and Berry phases (96 atoms): 591 s on 8 vCPUs (AMD EPYC 9755).", "LDA single points in our DFT code, with a search for lower electronic states and Berry phases (96 atoms): 503 s on 8 vCPUs (AMD EPYC 9755).", "r²SCAN+rVV10 single points in our DFT code, with a search for lower electronic states (96 atoms): 187 s on 8 vCPUs (AMD EPYC 9755)."]}